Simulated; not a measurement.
{"formula": "C24H32N10O10Zn", "space_group": "P-1", "property": "refractive index and optical absorption", "method": {"name": "r²SCAN+rVV10 by independent particles, moved to HSE06's gap, without excitons, local fields, phonons or spin–orbit coupling", "program": "dft", "known_error": "In our tests on three crystals of molecules or rare-gas atoms the refractive index was 6 to 9% too high, partly because their relaxed cells are denser than the measured ones."}, "notes": ["Local fields, which are strong in a molecule or a molecular ion, would lower the index most along its bonds, and can halve the birefringence, though they hardly changed a carbonate's.", "The onsets rest on HSE06's gap, which is too narrow in such crystals, and leave out excitons, which lower a real edge and so take back much of that error, or reverse it. In our two tests, that gap lay 0.3 and 0.4 eV above the measured edge of absorption.", "Coordinates of k are in the reciprocal axes of the conventional cell.", "The remaining notes are on the crystal's structure and ground state.", "In a crystal of molecules, the gap in r²SCAN+rVV10 was typically 35 to 45% narrower than by G₀W₀ in our tests."], "caution": "Some of these results are doubtful; see the notes after them.", "structure": {"cell": {"a": 8.664, "b": 9.215, "c": 9.719, "alpha": 104.62, "beta": 100.4, "gamma": 107.32}, "sites": [["Zn", "1a", 0, 0, 0], ["C", "2i", 0.0634, 0.5152, 0.3496], ["C", "2i", 0.1191, 0.5802, 0.731], ["C", "2i", 0.1394, 0.6751, 0.3602], ["C", "2i", 0.1598, 0.4447, 0.4202], ["C", "2i", 0.2006, 0.3857, 0.0618], ["C", "2i", 0.2886, 0.8394, 0.0999], ["C", "2i", 0.3084, 0.7553, 0.437], ["C", "2i", 0.3265, 0.5346, 0.4957], ["C", "2i", 0.3356, 0.2342, 0.1098], ["C", "2i", 0.3586, 0.0894, 0.1196], ["C", "2i", 0.3685, 0.4785, 0.1093], ["C", "2i", 0.4603, 0.9085, 0.158], ["O", "2i", 0.0287, 0.9536, 0.7763], ["O", "2i", 0.1737, 0.7264, 0.7406], ["O", "2i", 0.2063, 0.5086, 0.7828], ["O", "2i", 0.2298, 0.2054, 0.7242], ["O", "2i", 0.2668, 0.1127, 0.45], ["N", "2i", 0.1809, 0.2334, 0.0629], ["N", "2i", 0.2257, 0.9532, 0.0762], ["N", "2i", 0.402, 0.6869, 0.503], ["N", "2i", 0.4524, 0.3805, 0.1394], ["N", "2i", 0.4979, 0.9328, 0.8307], ["H", "2i", 0.079, 0.8702, 0.7587], ["H", "2i", 0.0696, 0.7373, 0.3101], ["H", "2i", 0.1037, 0.0487, 0.7594], ["H", "2i", 0.1051, 0.3227, 0.4196], ["H", "2i", 0.0947, 0.4187, 0.0261], ["H", "2i", 0.1778, 0.0961, 0.3639], ["H", "2i", 0.2082, 0.3058, 0.7431], ["H", "2i", 0.2361, 0.1748, 0.6207], ["H", "2i", 0.2089, 0.7158, 0.0734], ["H", "2i", 0.3735, 0.1861, 0.4455], ["H", "2i", 0.3699, 0.8799, 0.4458], ["H", "2i", 0.402, 0.4822, 0.554], ["H", "2i", 0.3765, 0.8467, 0.795], ["H", "2i", 0.4359, 0.6023, 0.1236], ["H", "2i", 0.4167, 0.5872, 0.8302], ["H", "2i", 0.4447, 0.1392, 0.8083]], "relaxed_in": "r²SCAN+rVV10", "starting_structure": "a measured one from the Crystallography Open Database"}, "values": {"refractive_index_at_long_wavelengths": 1.75, "electronic_permittivity": 3.07, "refractive_index_at_589_nm": 1.8, "refractive_index_at_589_nm_by_polarisation": {"at 22° from c": 1.51, "at 34° from a": 1.85, "at 8° from b": 2.01}, "birefringence_at_long_wavelengths": 0.432, "birefringence_at_589_nm": 0.507, "abbe_number": 18, "onset_of_direct_absorption_at_1_per_μm_eV": 3.54, "onset_above_band_gap_eV": 0.03, "onset_of_direct_absorption_at_10_per_μm_eV": 4.26, "direct_absorption_at_589_nm_per_μm": 0, "efficiency_of_an_ideal_solar_cell_0.5_μm_thick_by_direct_absorption_percent": 0.9}, "ground_state": {"method": "r²SCAN+rVV10", "program": "dft", "energy_above_hull_meV_per_atom": 154, "magnetic_order": "none"}, "notes_on_the_results": {"notes": ["Every transition is moved up by 0.79 eV, which makes the least direct gap 3.54 eV, as in HSE06. The band gap in HSE06 is 3.51 eV, and without phonons nothing is absorbed between the two.", "The transition across r²SCAN+rVV10's least direct gap, at a point near k = (−0.03, 0.15, 0.25), is weak: its Kane energy 2|p|²/m is 0.25 eV, as a mean over polarisations. The first transition at that point whose mean Kane energy is 1 eV or more lies 0.78 eV higher.", "Some polarisation reaches 1 per μm at 3.54 eV, but from 3.84 to 4.21 eV none does, and only at 4.80 eV do they all. The first polarisation lies at 25° from b and the last at 39° from c, 80° apart. In between, the strongest absorption falls back to 0.00 per μm, at 3.98 eV.", "Up to 11 eV, the mean ε₂, smoothed by 0.1 eV, has 7 peaks, of which the lowest in energy and the most prominent are 0.53 at 3.6 eV, 5.0 at 4.4 eV, 3.2 at 6.3 eV and 1.7 at 8.2 eV.", "A weaker band lies below the main absorption, and the onset at 1 per μm may be either's.", "The remaining notes are on the crystal's structure and ground state.", "Its volume ends 8% smaller than in the measured structure from which it began. The calculation leaves out thermal and zero-point expansion."]}, "run_times": {"this_property": ["HSE06 single point with band energies (77 atoms, 18 k-points, bands at 8 k-points): 64 s on 32 vCPUs (Intel Xeon).", "r²SCAN+rVV10 single point with independent-particle optics (77 atoms, 36 k-points, 300 bands, k·p interpolation between the k-points): 91 s on 16 vCPUs (Intel Xeon).", "r²SCAN+rVV10 single point with independent-particle optics (77 atoms, 36 k-points, 1 k-point for the optics, 105 empty bands): 1.8 min on 16 vCPUs (Intel Xeon).", "Together these used 87 vCPU-minutes."]}}